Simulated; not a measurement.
{"formula": "RuZn13", "space_group": "C2/m", "property": "orbital make-up of the electronic states", "method": {"name": "r²SCAN, with Löwdin's projections of the states", "program": "our DFT code", "known_error": "In our tests on 61 crystals, our DFT code and VASP agreed within 0.05 eV on a centre and 1 point on a share nine times in ten, but another choice of orbitals often changes a share by 10 to 60% of itself, and typically moves a centre by 0.1 eV, or by 0.3 for an early metal's d and 0.7 for a metal's p."}, "notes": ["Our DFT code projects the states on free atoms' orbitals, made orthogonal by Löwdin's method, and our own script averages over energy, so counts and shares are approximate.", "A shell's centre is the mean energy of the middle 80% of its filled states, over all its element's atoms, and its marks are the means around their 10% and 90% points. Its count includes its share of the bonds, so a formally empty shell has one too.", "In our tests against measurement (in arXiv:1505.05245 and arXiv:2007.11150), r²SCAN put the d states of Zn and Cd 1.6 to 3.2 eV too high.", "Energies are from the Fermi level, and states are counted down to −12 eV, or −17 for Zn 3d. A shell may have gaps between its marks, so its centre is a mean and needn't be a level. Weight in a distant band can pull a mark far out, and the centre too.", "Densities of states are of both spins, and are converged to about 5%, except beside narrow peaks and in dips. Those at the Fermi level are averaged over about 0.1 eV, so beside a steep edge they take in its tail."], "caution": "Some of these results are doubtful; see the notes after them.", "structure": {"cell": {"a": 10.727, "b": 7.505, "c": 5.084, "beta": 100.65}, "sites": [["Ru", "2a", 0, 0, 0], ["Zn", "2c", 0, 0, 0.5], ["Zn", "4i", 0.2247, 0, 0.8713], ["Zn", "4i", 0.3857, 0, 0.5616], ["Zn", "8j", 0.0776, 0.2985, 0.8176], ["Zn", "8j", 0.1781, 0.1834, 0.3011]], "relaxed_in": "r²SCAN", "starting_structure": "a calculated one, made by putting other elements into a structure from the Materials Project or the Crystallography Open Database and relaxing it with the learned potential PET-OMat"}, "values": {"filled_shells": {"Ru 4d": {"electrons_per_atom": 8.2, "centre_eV": -2.44, "lower_mark_eV": -5.5, "upper_mark_eV": -0.9}, "Zn 3d": {"electrons_per_atom": 10.0, "centre_eV": -7.81, "lower_mark_eV": -8.5, "upper_mark_eV": -7.2}}, "states_at_the_fermi_level_per_eV_per_atom": 0.22, "mean_states_per_eV_per_atom_in_ranges_from_the_fermi_level": {"−1.5 to 0 eV": 0.3, "−0.3 to 0 eV": 0.22, "0 to 0.3 eV": 0.22, "0 to 1.5 eV": 0.23}, "shares_at_the_fermi_level_percent": {"Ru 4d": 19, "Zn 3d": 2, "the rest": 79}, "states_at_the_fermi_level_per_eV_per_atom_of_its_element": {"Ru 4d": 0.6, "Zn 3d": 0.006}}, "ground_state": {"method": "r²SCAN", "program": "our DFT code", "energy_above_hull_meV_per_atom": 0, "magnetic_order": "none"}, "notes_on_the_results": {"notes": ["Within 1.5 eV of the Fermi level the density of states, per eV and atom and averaged over about 0.1 eV, is highest (0.38) at −1.20 eV. Within 1.5 eV of the Fermi level it is lowest (0.19) at +0.70 eV.", "The rest of the states lies in shells that aren't named, such as most elements' outer s, or in no orbital, as between the atoms. At the Fermi level it is so large that the named shells are a poor description. Most metals' empty p shells aren't projected on, so their neighbours' counts and shares take in part of that weight."]}, "run_times": {"this_property": ["Our DFT code, r²SCAN single point with density of states (14 atoms, 252 k-points, 1,573-point k-mesh for the density of states): 55 s on 16 vCPUs (AMD EPYC)."]}}